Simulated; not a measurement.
{"formula": "C10H12Br4CoN2", "space_group": "P-1", "property": "refractive index and optical absorption", "method": {"name": "r²SCAN+rVV10 by independent particles, moved to HSE06's gap, without excitons, local fields, phonons or spin–orbit coupling", "program": "dft", "known_error": "We have no test on magnets, and in our tests on 54 other crystals with direct gaps over 1.2 eV, it missed the refractive index measured below the gap by 3% on average."}, "notes": ["In a magnet one shift for all transitions is crude, and those within an ion's own shell, which colour many such crystals, are missing.", "The onsets share the error of HSE06's gap. In our tests on 44 magnetic insulators of 3d metals, HSE06 missed the measured gap, mostly an edge of absorption, by 0.7 eV on average, and was usually too wide.", "Coordinates of k are in the reciprocal axes of the conventional cell.", "The remaining notes are on the crystal's structure and ground state.", "Without a U, the gap in r²SCAN+rVV10 of a compound with moments on an open d shell can be several times too narrow.", "r²SCAN+rVV10 can choose the wrong magnetic order, or give one to a crystal that really has none."], "caution": "The crystal's structure or ground state is in some doubt; see the notes after the results.", "values": {"refractive_index_at_long_wavelengths": 1.73, "electronic_permittivity": 2.98, "refractive_index_at_589_nm": 1.76, "refractive_index_at_589_nm_by_polarisation": {"at 39° from c": 1.65, "at 37° from b": 1.8, "at 10° from a": 1.82}, "birefringence_at_long_wavelengths": 0.159, "birefringence_at_589_nm": 0.168, "abbe_number": 29, "onset_of_direct_absorption_at_1_per_μm_eV": 3.65, "onset_above_band_gap_eV": 0.09, "onset_of_direct_absorption_at_10_per_μm_eV": 5.05, "direct_absorption_at_589_nm_per_μm": 0, "efficiency_of_an_ideal_solar_cell_0.5_μm_thick_by_direct_absorption_percent": 0.7}, "structure": {"cell": {"a": 7.783, "b": 8.128, "c": 12.49, "alpha": 88.67, "beta": 82.72, "gamma": 80.12}, "sites": [["N", "2i", 0.1991, 0.3364, 0.4192], ["N", "2i", 0.2417, 0.7408, 0.9239], ["H", "2i", 0.0252, 0.5862, 0.6538], ["H", "2i", 0.0647, 0.8988, 0.3725], ["H", "2i", 0.0933, 0.5547, 0.9201], ["H", "2i", 0.118, 0.953, 0.1868], ["H", "2i", 0.1535, 0.2501, 0.1526], ["H", "2i", 0.1593, 0.1391, 0.8501], ["H", "2i", 0.2083, 0.7398, 0.5187], ["H", "2i", 0.2584, 0.0991, 0.6357], ["H", "2i", 0.2709, 0.3998, 0.3628], ["H", "2i", 0.3383, 0.6587, 0.9553], ["H", "2i", 0.3909, 0.9277, 0.9237], ["H", "2i", 0.4199, 0.2587, 0.4946], ["Co", "2i", 0.4438, 0.678, 0.2207], ["C", "2i", 0.0142, 0.0408, 0.1564], ["C", "2i", 0.0121, 0.1677, 0.5685], ["C", "2i", 0.0356, 0.2058, 0.1372], ["C", "2i", 0.0275, 0.3405, 0.4117], ["C", "2i", 0.0698, 0.7443, 0.5134], ["C", "2i", 0.0965, 0.6853, 0.9035], ["C", "2i", 0.1392, 0.0115, 0.864], ["C", "2i", 0.1895, 0.1657, 0.5735], ["C", "2i", 0.2679, 0.8981, 0.9049], ["C", "2i", 0.282, 0.2524, 0.4967], ["Br", "2i", 0.1635, 0.6027, 0.2001], ["Br", "2i", 0.3905, 0.3132, 0.9539], ["Br", "2i", 0.4063, 0.9477, 0.3022], ["Br", "2i", 0.4123, 0.5374, 0.6709]], "relaxed_in": "r²SCAN+rVV10", "starting_structure": "a measured one from the Crystallography Open Database"}, "ground_state": {"method": "r²SCAN+rVV10", "program": "dft", "energy_above_hull_meV_per_atom": 166, "magnetic_order": "ferromagnetic", "kind_of_order_is_decided_in_this_method": false}, "notes_on_the_results": {"notes": ["Every transition is moved up by 1.67 eV, which makes the least direct gap 3.58 eV, as in HSE06. The band gap in HSE06 is 3.56 eV, and without phonons nothing is absorbed between the two.", "The transition across r²SCAN+rVV10's least direct gap, at the zone-boundary point k = (0, 0.5, 0), is forbidden or nearly so: its Kane energy 2|p|²/m is under 0.01 eV. The first transition at that point whose mean Kane energy is 1 eV or more lies 2.42 eV higher.", "Some polarisation reaches 1 per μm at 3.62 eV, and at 3.78 eV all of them do, a spread of 0.16 eV. The first polarisation lies at 29° from a and the last at 8° from a, 35° apart. In between, the strongest absorption falls back to 1.9 per μm, at 3.72 eV.", "Up to 11 eV, the mean ε₂, smoothed by 0.1 eV, has 5 peaks, of which the lowest in energy and the most prominent are 0.35 at 3.9 eV, 1.4 at 5.3 eV, 3.7 at 7.4 eV and 2.2 at 8.4 eV.", "The remaining notes are on the crystal's structure and ground state.", "The magnetic order is undecided, since the lowest states are too close to rank with confidence."]}, "run_times": {"this_property": ["HSE06 single point with band energies (58 atoms, 12 k-points, bands at 8 k-points, spin-polarised): 3.3 min on 32 vCPUs (Intel Xeon).", "r²SCAN+rVV10 single point with independent-particle optics (58 atoms, 60 k-points, 30-point k-mesh for the optics, 287 bands, k·p interpolation between the k-points, spin-polarised): 1.7 min on 16 vCPUs (AMD EPYC).", "r²SCAN+rVV10 single point with independent-particle optics (58 atoms, 60 k-points, 1 k-point for the optics, 91 empty bands, spin-polarised): 2.5 min on 16 vCPUs (AMD EPYC).", "Together these used 2.8 vCPU-hours."]}}